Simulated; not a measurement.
{"formula": "ZrF4", "space_group": "P2_1/c", "property": "surface energy and band edges", "of": {"face": "(0 1 0)", "termination": "2 F, with ZrF at 0.68 Å beneath it as cut"}, "method": {"name": "r²SCAN on a slab, with HSE06 for the band edges that are marked so", "program": "dft", "known_error": "In our tests on ten faces, ionisation energies were on average 0.4 eV off in HSE06 and 0.8 in r²SCAN, and up to 1.1 and 1.7 too low (MgO), and seven faces' affinities 0.3 and 0.4 eV off on average, and up to 0.9 and 1.2; the surface energy is untested."}, "notes": ["The band edges are the crystal's own, and leave out the face's states in the gap.", "The cut breaks 14.0 Zr–F (2.04 to 2.15 Å) bonds per nm², for the two new faces together.", "The slab is bare and stoichiometric. A learned potential (PET-OMat) chose its cut and starting positions, from which r²SCAN relaxed it, with its middle held. A reconstruction may have been missed.", "The remaining notes are on the crystal's structure and ground state.", "The measured crystal that matches it was made under high pressure, and may be only metastable at normal pressure.", "The gap of a halide in r²SCAN is typically 25 to 35% too narrow, by our tests."], "caution": "Some of these results are doubtful; see the notes after them.", "values": {"surface_energy_J_per_m2": 0.55, "ionisation_energy_eV": 11.24, "electron_affinity_eV": 4.94, "ionisation_energy_hse06_eV": 12.48, "electron_affinity_hse06_eV": 4.63, "gap_at_face_eV": 5.99, "filled_surface_states_above_valence_top_eV": 0.31, "tensile_surface_stress_averaged_over_directions_N_per_m": 0.1, "outer_atoms_move_out_from_slab_middle_A": {"F": {"least": -0.99, "greatest": 0.23}}}, "structure": {"cell": {"a": 5.589, "b": 5.602, "c": 7.98, "beta": 105.91}, "sites": [["Zr", "4e", 0.2117, 0.1666, 0.1698], ["F", "4e", 0.0053, 0.0399, 0.7086], ["F", "4e", 0.1414, 0.6578, 0.5213], ["F", "4e", 0.3131, 0.2405, 0.4522], ["F", "4e", 0.4827, 0.0423, 0.7348]], "relaxed_in": "r²SCAN", "starting_structure": "a measured one from the Crystallography Open Database", "slab": {"atoms": 60, "thickness_A": 16.8, "surface_cell": {"a": 5.59, "b": 7.98, "gamma": 74.1}}}, "ground_state": {"method": "r²SCAN", "program": "dft", "energy_above_hull_meV_per_atom": 0, "magnetic_order": "none"}, "notes_on_the_results": {"notes": ["Relaxing forms new Zr–F bonds of 2.12 Å in place of severed ones.", "It moves F atoms by up to 2.8 Å, so the values are of a face that has rearranged, and may no longer end as it was cut.", "The gap is wider than any in our tests, so the band edges may be off by more than in those."]}, "run_times": {"this_property": ["The learned potential PET-OMat, first guess at the structure, which DFT may not use (20 atoms): 10 s on 4 vCPUs (AMD EPYC).", "The learned potential PET-OMat, screening and relaxations of candidate slabs, 3 runs (at most 128 atoms): from 2.1 min (1 face) to 7.6 min (13 faces) on 16 vCPUs, summing to 12 min.", "r²SCAN relaxation in a fixed cell, 6 runs (9 k-points, cell with vacuum): from 25 s (60 atoms, 7 steps) to 80 s (120 atoms, 4 steps) on 16 vCPUs (Intel Xeon), summing to 5.0 min.", "r²SCAN single point, 9 runs: from 8 s (40 atoms, 12 k-points, cell with vacuum) to 79 s (120 atoms, 9 k-points, cell with vacuum) on 16 vCPUs, summing to 4.0 min.", "r²SCAN single point, 3 runs: from 19 s (20 atoms, 60 k-points) to 35 s (40 atoms, 6 k-points, cell with vacuum) on 4 vCPUs (Intel Xeon), summing to 74 s.", "r²SCAN single point with band energies, 3 runs (cell with vacuum): from 41 s (60 atoms, 12 k-points, bands at 29 k-points) to 2.3 min (120 atoms, 9 k-points, bands at 20 k-points) on 16 vCPUs (Intel Xeon), summing to 4.4 min.", "r²SCAN single point with band energies, 2 runs (20 atoms, bands at 1 k-point): 8 s (24 k-points) and 12 s (30 k-points) on 4 vCPUs (Intel Xeon).", "HSE06 single point with band energies (20 atoms, 24 k-points, bands at 4 k-points): 21 s on 16 vCPUs (Intel Xeon).", "HSE06 single point, 3 runs (cell with vacuum): from 53 s (40 atoms, 6 k-points) to 2.9 min (80 atoms, 4 k-points) on 16 vCPUs, summing to 6.4 min.", "Together these used 8.7 vCPU-hours.", "These runs were for 3 cuts of its faces together."]}}